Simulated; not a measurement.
{"property": "capture of carriers at a defect's level", "host": "monoclinic HfO₂", "formula": "HfO2", "space_group": "P2_1/c", "defect": "F on a site of O next to Y on a site of Hf", "symbol": "F_O–Y_Hf", "level": "(0/-1)", "lies_on": "site 2 of O's 2 kinds (3 Hf at a mean 2.08 Å in the crystal)", "series": ["Capture at the levels of F_O–Y_Hf in monoclinic HfO₂", "Capture at the (0/-1) level of F_O in monoclinic HfO₂, alone and with a neighbouring defect", "Capture at the (0/-1) level of Y_Hf in monoclinic HfO₂, alone and with a neighbouring defect"], "method": "Every value is calculated by DFT, and not measured, in our plane-wave PAW DFT code. Each is under its method's name: the screened hybrid HSE06; DD-r²SCAN, which is r²SCAN with a share of 1/ε∞ = 0.22 of unscreened exact exchange; the middle-range hybrid HISS; or plain r²SCAN, whose gap is too narrow. The cell has 144 sites, on r²SCAN's lattice, with one mean-value k-point and smooth cutoffs centred on 510 eV (HSE06 and HISS) and 570 eV (DD-r²SCAN and r²SCAN). Each charge's start came from a search of many sites, shapes and spins in r²SCAN and HSE06, on an earlier build. HSE06 relaxed those starts. To find two states that a downhill path joins, one charge's structure is then given the other charge and relaxed. Each method relaxed both states at those spins, and followed each along the line through the minima, with closed shells kept unpolarised. Lower electronic states were searched for at both minima's structures, and not at the other points. The points take a looser SCF tolerance than the default, which moved a test's energy by under 0.2 meV. Where the carrier leaves its orbital on the defect, the difference of the two curves is extended as a straight line. Levels have Kumagai and Oba's correction (Phys. Rev. B 89, 195205), and count from that method's own band edges. The ions beyond the cell are added, as a second vibration that a point charge displaces, to the relaxation energies, Huang–Rhys factors, light, barriers and cross-sections. Cross-sections follow Alkauskas, Yan and Van de Walle (Phys. Rev. B 90, 075202), on each method's anharmonic curves. All take HSE06's electron–phonon coupling with the bands within 26 meV of the edge, uncorrected for the cell's charge, and a point charge's Sommerfeld factor at HSE06's harmonic mean mass. That analysis is by our own code. There is no spin–orbit coupling, dispersion term, vibrational entropy or narrowing of the gap by vibrations.", "lab_check": {"result": "This kind missed most of the marks that were set before it was compared with measurements. Only its levels passed. The figures are HSE06's, mostly for Si, Ge and GaN, and no gate oxide or silicon nitride was checked.", "levels": "Passed in HSE06 and DD-r²SCAN, and missed in the other two. 55 of 57 were found, and missed by 0.13 eV on average (10% of the gap), and by up to 0.67. DD-r²SCAN's missed by 0.13, HISS's by 0.18 and r²SCAN's by 0.28. Differences within a host missed by 0.14 eV, which is 90% of their mean size, though those over 0.2 eV had the right sign in 93% of pairs. The only three in oxides (Ga₂O₃ and ZnO) were all about 0.4 eV too shallow (34 to 71% of their depth). HSE06's gaps of GaN and AlN are 8% too narrow, and the other hybrids' 5 to 16% too wide. Oxides' gaps may be further off.", "relaxation_energies": "Missed. 20 were too large by 0.17 eV on average (53% of the measured mean), as an offset and not a factor, and the other hybrids' were larger still. In GaN about 0.07 eV of that comes from how the measured ones are defined. Changes within a host were good to 28%, and those over 0.1 eV had the right sign in 96% of pairs. Ten phonon energies were 37% too low, largely as they leave out the ions beyond the cell.", "light": "Missed. All 16 energies were too low, by 0.45 eV on average (17%; DD-r²SCAN's missed by 12% and HISS's by 11%) and by up to 1.3 in ZnO, though changes over 0.2 eV within a host all had the right sign. Ten widths in GaN were within 11% on average, but their order was unreliable.", "cross_sections": "Missed badly. 30 of 44 got a value. The 16 that release under three times their relaxation energy were off by a median factor of 10, and by up to 10⁵. The other 14 were off by a median factor of about 6,000, and by up to 10¹⁰ or more, nearly all too low, as were all 7 at attractive centres.", "barriers": "Missed. The cross-sections' own had a value for only 11, which missed by 0.02 eV on average, or as much as their size. Of the 16 classical barriers on the curves, 8 were under 0.1 eV, and the rest were 0.12 to 2.3 eV. So a high barrier or a small cross-section here doesn't show that the real capture is slow."}, "known_error": "A random sample, of 69 levels of 25 defects, was repeated in HSE06 in a cell about twice as large, at one k-point. In gaps over 2 eV the levels moved by 0.3% of the gap on average, the relaxation energies by 1.5% of their mean and the barriers by 5% of theirs. In narrower gaps those were 1.3%, 7% and 27%, the last mostly in a few cases. Cross-sections typically moved under twofold, but at worst by over 10⁵ (in Ge). By the later, fuller set of those repeats, about one in nine distances between the minima, and one in seven Huang–Rhys factors, moved by 10% or more. Searching 26 crossings in all coordinates changed their barriers by about 20% of their mean, and lowered 5 by over 0.1 eV. In a small cell, VASP's HSE06 repeated 172 sums of the two relaxation energies to 0.3% of their mean in the wider gaps, and to 0.5% in the narrower. In one more it ended in another electronic state, and was 55% higher. A barrier that rests on an extended curve is rough. Searching 61 defects again, with three times the random moves, found a lower state at 7 of their 183 stable charges (4%).", "definitions": "Q is the mass-weighted distance along the straight line from the higher charge's minimum (x = 0) to the lower's (x = 1). A charge's relaxation energy is its energy at the other's structure above its own minimum. Its phonon energy is from the cell's curvature along Q about that minimum, and its Huang–Rhys factor counts the phonons in its relaxation. A barrier on the curves is the least classical energy at which the two states meet, with the carrier at its band's edge. Tunnelling or a crossing off the line can make a real activation energy far lower, and a repulsive centre's field adds to it. Marcus's is (released − λ)²/4λ, for the mean relaxation energy λ, where the two are within twofold. A capture is inverted if it releases more than the final charge's relaxation energy. Light's energies are vertical ones, between the level and that band's edge. They're given where they lie in the gap and both charges keep the carrier on the defect, and don't show that it glows. A width is at half height, for a Gaussian. It takes one vibration along the line for all those in the cell, and so is narrower than they would give wherever soft and stiff ones both take part. A cross-section is for direct capture by many phonons alone, into one final structure, and is the coefficient over √(3kT/m), with the density-of-states mass. It leaves out capture through excited or hydrogen-like states, other vibrations, Auger capture and light, so a real one can be far larger. The carrier is taken to be in its band, though many oxides trap holes by themselves. A host's atom between the sites, with an empty site beside it, has sometimes just swung aside by about 1 Å, with its bonds whole. A small v is a vacancy.", "notes_with_values_in_HSE06_unless_they_name_another_method": ["In this host HSE06 traps a hole with no defect, about 0.11 eV from its band's edge. So a defect binds one only by as much as its level is deeper than that.", "Some of these results are doubtful; see the notes after them."], "band_gap_eV": {"HSE06": 5.72, "DD-r²SCAN": 6.58, "HISS": 6.58, "r²SCAN": 4.59}, "level_above_valence_band_eV": {"HSE06": 5.66, "DD-r²SCAN": 6.17, "HISS": 6.42, "r²SCAN": 4.78}, "distance_between_the_minima_u½Å": {"HSE06": 2.33, "DD-r²SCAN": 2.5, "HISS": 2.48, "r²SCAN": 2.0}, "longest_move_of_an_atom_Å": {"HSE06": 0.19, "DD-r²SCAN": 0.2, "HISS": 0.2, "r²SCAN": 0.17}, "part_of_each_relaxation_energy_from_ions_beyond_the_cell_eV": 0.28, "states": [{"charge": 0, "net_spin_μB": 0, "structure_in_HSE06": "One F lies on a 3-fold site of O, with 2 Hf at 2.11 to 2.24 Å, 1 Y at 2.24 Å and 3 O at 2.48 to 2.73 Å. One Y lies on a 7-fold site of Hf, with 6 O at 2.15 to 2.33 Å and 1 F at 2.24 Å. Those two atoms are 2.24 Å apart.", "relaxation_energy_eV": {"HSE06": 1.04, "DD-r²SCAN": 1.14, "HISS": 1.17, "r²SCAN": 0.83}, "phonon_energy_meV": {"HSE06": 34, "DD-r²SCAN": 34, "HISS": 34, "r²SCAN": 33}, "Huang_Rhys_factor": {"HSE06": 26.0, "DD-r²SCAN": 29.0, "HISS": 29.0, "r²SCAN": 20.0}}, {"charge": -1, "net_spin_μB": 1, "structure_in_HSE06": "One F lies on a 3-fold site of O, with 2 Hf at 2.16 to 2.22 Å, 1 Y at 2.24 Å and 4 O at 2.48 to 2.76 Å. One Y lies on a 7-fold site of Hf, with 6 O at 2.15 to 2.33 Å and 1 F at 2.24 Å. Those two atoms are 2.24 Å apart.", "relaxation_is_a_rough_one_from_an_extended_curve_in": "HSE06, DD-r²SCAN, HISS and r²SCAN", "relaxation_energy_eV": {"HSE06": 0.76, "DD-r²SCAN": 0.91, "HISS": 0.94, "r²SCAN": 0.4}, "phonon_energy_meV": {"HSE06": 30, "DD-r²SCAN": 31, "HISS": 32, "r²SCAN": 23}, "Huang_Rhys_factor": {"HSE06": 20.0, "DD-r²SCAN": 24.0, "HISS": 24.0, "r²SCAN": 8.5}}], "electron_capture": {"reaction": "F_O–Y_Hf(0) + e⁻ → F_O–Y_Hf(-1)", "centre": "neutral", "energy_released_eV": {"HSE06": 0.06, "DD-r²SCAN": 0.41, "HISS": 0.16, "r²SCAN": -0.2}, "barrier_rests_on_an_extended_curve_in": "HSE06, DD-r²SCAN, HISS and r²SCAN", "barrier_on_the_curves_eV": {"DD-r²SCAN": 0.07}, "Marcus's_barrier_eV": {"HSE06": 0.19, "DD-r²SCAN": 0.09, "HISS": 0.19}, "absorbed_light_that_frees_the_carrier_eV": {"HSE06": 1.1, "DD-r²SCAN": 1.56, "HISS": 1.33, "r²SCAN": 0.63}, "no_cross_section": "No usable electron–phonon coupling was obtained."}, "hole_capture": {"reaction": "F_O–Y_Hf(-1) + h⁺ → F_O–Y_Hf(0)", "centre": "attractive", "energy_released_eV": {"HSE06": 5.66, "DD-r²SCAN": 6.17, "HISS": 6.42, "r²SCAN": 4.78}, "barrier_on_the_curves_eV": {"HSE06": "over 2.5", "DD-r²SCAN": "over 2.5", "HISS": "over 2.5", "r²SCAN": "over 2.5"}, "Marcus's_barrier_eV": {"HSE06": "over 2.5", "DD-r²SCAN": "over 2.5", "HISS": "over 2.5"}, "emitted_light_eV": {"HSE06": 4.62, "DD-r²SCAN": 5.02, "HISS": 5.25, "r²SCAN": 3.95}, "its_width_at_0_K_eV": {"HSE06": 0.54, "DD-r²SCAN": 0.56, "HISS": 0.57, "r²SCAN": 0.53}, "no_cross_section": "No usable electron–phonon coupling was obtained."}, "agreement_between_methods": {"the_level_lies": {"in the gap's upper half": "HSE06, DD-r²SCAN and HISS", "outside the gap": "r²SCAN"}, "the_lower_barrier_on_the_curves_is": {"the electron's": "HSE06, DD-r²SCAN, HISS and r²SCAN"}, "the_electron's_capture_is": {"not inverted": "HSE06, DD-r²SCAN, HISS and r²SCAN"}, "the_hole's_capture_is": {"inverted": "HSE06, DD-r²SCAN, HISS and r²SCAN"}, "range_of_λ_among_the_hybrids_as_percent_of_its_mean": 15}, "atoms_in_HSE06": {"orbital_that_takes_the_carrier": "By Löwdin's projections at x = 0.5 and one k-point, which can make like atoms differ, it has 28% on Hf1 (mostly d), 17% on Hf4 (mostly d) and 5% on Hf3 (mostly d), and 32% on the half of the atoms that is furthest from the defect.", "bonds_and_near_distances_that_change_most_Å_from_0_to_-1": ["Hf1–Hf4 3.35 → 3.19", "Hf3–O12 2.266 → 2.121", "Hf1–O10 2.127 → 2.212", "Hf1–O12 2.066 → 2.128", "O11–Hf1 2.218 → 2.274", "Hf4–O13 2.022 → 2.072", "Hf1–F1 2.108 → 2.159"], "columns": "atom | place at x = 0, in Å from the defect's middle | move to x = 1, in Å | moments at x = 0 and 1, in μB | Bader charges likewise", "nearest_atoms": ["F1 | 0.65 0.84 -0.37 | -0.01 0.03 0.00 | 0.00 0.01 | -0.82 -0.82", "Y1 | -0.65 -0.84 0.37 | 0.02 0.01 -0.01 | 0.00 0.00 | 2.27 2.27", "Hf1 | 2.43 1.93 -0.08 | 0.02 0.09 -0.04 | 0.00 0.32 | 2.77 2.53", "O1 | 1.25 -1.81 0.64 | 0.01 0.00 -0.01 | 0.00 0.00 | -1.37 -1.37", "O2 | -1.33 -2.30 -1.14 | 0.01 0.01 0.00 | 0.00 0.00 | -1.41 -1.42", "Hf2 | -0.20 1.48 -2.35 | 0.01 0.00 0.01 | 0.00 0.01 | 2.78 2.77", "O3 | -1.76 -2.36 1.58 | 0.01 0.00 -0.01 | 0.00 0.00 | -1.41 -1.41", "O4 | 0.20 -0.03 2.29 | 0.00 0.00 0.01 | 0.00 0.00 | -1.37 -1.37", "O5 | -2.24 0.42 1.39 | 0.01 0.00 -0.01 | 0.00 0.00 | -1.42 -1.42", "O6 | -1.69 0.35 -1.34 | 0.00 0.00 0.00 | 0.00 0.00 | -1.42 -1.42", "O7 | 1.56 2.51 -1.96 | 0.01 0.00 -0.02 | 0.00 0.01 | -1.37 -1.38", "O8 | 1.13 3.33 0.63 | -0.08 -0.03 0.07 | 0.00 0.03 | -1.36 -1.37", "O9 | 0.99 -0.07 -2.95 | 0.00 -0.01 0.00 | 0.00 0.00 | -1.37 -1.37", "O10 | 2.96 0.41 1.31 | 0.01 0.01 0.01 | 0.00 0.01 | -1.41 -1.41", "O11 | 3.37 0.32 -1.29 | 0.01 -0.02 -0.01 | 0.00 0.01 | -1.41 -1.41", "O12 | 3.90 3.00 -1.07 | 0.17 -0.05 -0.09 | 0.00 0.06 | -1.40 -1.45", "Hf3 | 4.97 1.41 -2.28 | 0.00 -0.01 -0.01 | 0.00 0.04 | 2.77 2.75", "Hf4 | 4.55 4.48 0.35 | -0.07 -0.04 -0.02 | 0.00 0.20 | 2.77 2.64", "O13 | 5.70 5.98 -0.38 | -0.01 -0.01 0.00 | 0.00 0.00 | -1.36 -1.36"]}, "curves_in_HSE06": {"columns": "x | Q in u½Å | the cell's energy in eV above its own minimum, of F_O–Y_Hf(0) | of F_O–Y_Hf(-1). Brackets mark a point that the curve leaves out, as one charge's electrons are changing their state there or before it, and a dash one that wasn't obtained.", "points": ["-1.91 | -4.46 | 2.599 | (2.704)", "-1.40 | -3.26 | 1.397 | (1.532)", "-0.91 | -2.12 | 0.597 | (0.756)", "-0.44 | -1.01 | 0.137 | (0.315)", "0.00 | 0.00 | 0.000 | (0.178)", "0.25 | 0.58 | 0.046 | (0.176)", "0.50 | 1.17 | 0.186 | 0.114", "0.75 | 1.75 | 0.420 | 0.033", "1.00 | 2.33 | 0.751 | 0.000", "1.53 | 3.56 | 1.774 | 0.181", "1.95 | 4.53 | 2.903 | 0.618", "2.39 | 5.58 | 4.432 | 1.412", "2.86 | 6.66 | 6.359 | 2.609"]}, "host_crystal": {"primitive_cell_Å": ["5.1136 0.0000 -0.0068", "0.0000 5.1816 0.0000", "-0.8647 0.0000 5.2237"], "supercell_matrix": [[-1, 2, -1], [1, 2, 1], [2, -1, -1]], "nearest_image_Å": 12.4, "means_over_directions_in_r²SCAN": {"optical_permittivity": 4.55, "static_permittivity": 17.6, "mean_longitudinal_optical_phonon_meV": 83}, "masses_of_one_band_and_valley_in_HSE06": {"electron": {"density_of_states": 1.6, "harmonic_mean": 1.3}, "hole": {"density_of_states": 3.1, "harmonic_mean": 2.7}}}, "notes_on_the_results": {"notes_with_values_in_HSE06_unless_they_name_another_method": ["In HSE06 and r²SCAN part of the carrier's orbital lies far from the defect's middle, so its values may depend on the cell's size.", "In r²SCAN the level lies outside the gap, so one of the two charges would give up its carrier to a band."]}, "run_times": ["HSE06 relaxation and search for lower electronic states in our DFT code, 3 runs (144 atoms): 30 to 36 s each on one H100.", "HSE06 in our DFT code: both charges' relaxations, the points of both curves, and the searches for lower electronic states (144 atoms): 239 s on one H100.", "HSE06 relaxation of the perfect supercell, and band edges in the primitive cell, in our DFT code (144 atoms): 19 s on one H200.", "DD-r²SCAN in our DFT code: both charges' relaxations, the points of both curves, and the searches for lower electronic states (144 atoms): 353 s on one H100.", "DD-r²SCAN relaxation of the perfect supercell, and band edges in the primitive cell, in our DFT code (144 atoms): 26 s on one H200.", "HISS in our DFT code: both charges' relaxations, the points of both curves, and the searches for lower electronic states (144 atoms): 292 s on one H100.", "HISS relaxation of the perfect supercell, and band edges in the primitive cell, in our DFT code (144 atoms): 49 s on one H200.", "r²SCAN in our DFT code: both charges' relaxations, the points of both curves, and the searches for lower electronic states (144 atoms): 1,424 s on 32 vCPUs (AMD EPYC 9755).", "r²SCAN relaxation of the perfect supercell, and band edges in the primitive cell, in our DFT code (144 atoms): 21 s on 32 vCPUs (AMD EPYC)."]}